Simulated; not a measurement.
{"formula": "LaSbO4", "space_group": "P2_1/c", "property": "point defect", "of": {"defect": "F on O's site", "site": ["O", "4e", 0.0877, 0.1244, 0.333]}, "method": {"name": "HSE06 supercell at one k-point, with the atoms held where r²SCAN left them after a search in PBEsol, and corrected for its size", "program": "VASP 6.6.1, with our DFT code for the band gap and the permittivities, and pydefect 0.10.1 for the correction", "known_error": "Twenty donors' levels were 0.13 eV from measured ones on average, but the eight deeper than 0.1 eV were 0.3 off and the worst 1.2."}, "notes": ["VASP then ran HSE06 on three of the defect's structures and on the perfect cell, with the atoms held. Those are the states that were stable in r²SCAN or might become so, and the hybrid hasn't tested any other charge. The valence-band top is the perfect cell's highest level, moved by r²SCAN's step from its k-point to the true top, and the gap of 5.0 eV is HSE06's by our DFT code. These values leave out spin–orbit coupling, which hardly changes the ground state's gap.", "Only the nearest neighbours are listed, so longer bonds may be left out.", "The remaining notes are on the crystal's structure and ground state.", "The gap in r²SCAN is typically 20 to 30% too narrow, by our tests."], "caution": "Some of these results are doubtful; see the notes after them.", "structure": {"cell": {"a": 5.421, "b": 5.095, "c": 13.672, "beta": 109.52}, "sites": [["La", "4e", 0.1553, 0.1994, 0.1638], ["Sb", "4e", 0.4189, 0.2485, 0.4306], ["O", "4e", 0.0877, 0.1244, 0.333], ["O", "4e", 0.2563, 0.5638, 0.4722], ["O", "4e", 0.3632, 0.0714, 0.5552], ["O", "4e", 0.4948, 0.1045, 0.8136]], "relaxed_in": "r²SCAN", "starting_structure": "a calculated one from the Materials Project"}, "values": {"host_band_gap_eV": 4.96, "stable_charges": [1, -1], "transition_levels": [{"charges": "+1/-1", "above_valence_band_eV": 3.65, "below_conduction_band_eV": 1.31}]}, "ground_state": {"method": "r²SCAN", "program": "our DFT code", "energy_above_hull_meV_per_atom": 0, "magnetic_order": "none"}, "notes_on_the_results": {"notes": ["Charges from +1 to −1 were calculated, in a supercell of 96 atoms whose images lie 10.8 Å apart. There, at one mean-value k-point, away from Γ, VASP relaxed twelve defect structures with PBEsol, and then, with r²SCAN, the best at each charge that the defect held. A relaxation stops, often at its first step in the second functional, once it is predicted to gain under 4 meV more in the first or 8 meV in the second, and that gain is counted. One that runs out of steps may have up to 50 meV left. The size correction (after Kumagai and Oba) uses a static permittivity of 12.4 to 18.3 by axis. Of three sites it is on the one that is lowest at a charge of +1, by 0.57 and 0.58 eV in PBEsol. Its other charges were started only there, and on another site its levels may differ. Of the four sites that O has, only three were calculated.", "As the Fermi level rises through the gap, the defect's charge goes from +1 to −1. (+1/−1) lies 3.65 eV above the valence-band top and 1.31 eV below the conduction-band bottom. It takes more than one electron at once (negative U), and there the charge 0 lies 0.43 eV higher.", "Counting from the valence-band top, the study from r²SCAN's energies, in the same gap, has (+1/−1) at 3.58 eV.", "At a charge of +1, it has 1 Sb at 2.08 Å and 2 La at 2.67 to 2.69 Å, where O had 1 Sb at 1.95 Å and 2 La at 2.49 to 2.54 Å. At a charge of −1, it has 2 La at 2.35 to 2.45 Å, 1 O at 2.76 Å and 1 Sb at 2.81 Å, where O had 1 Sb at 1.95 Å and 2 La at 2.49 to 2.54 Å, and lies 0.9 Å off the site.", "HSE06 often makes so wide a gap too narrow, by a few tenths of an eV or, in the widest, by over 2 eV, so levels may lie further from one edge or both than is given, and one just inside the true gap may be missed.", "The remaining notes are on the crystal's structure and ground state.", "Only estimates put some other structures of this formula higher, so one may still be lower. They rest partly on a stored DFT result in ABINIT's r²SCAN, shifted by a fit to the scale of our DFT code's r²SCAN, and partly on a structure that a learned potential relaxed, and DFT didn't."]}, "run_times": {"this_property": ["Our DFT code, r²SCAN single point (24 atoms, 32 k-points): 17 s on 4 vCPUs (AMD EPYC).", "Our DFT code, HSE06 single point (24 atoms, 18 k-points): 1.7 min on 16 vCPUs (AMD EPYC).", "Our DFT code, r²SCAN single point with band energies (24 atoms, 60 k-points, bands at 4 k-points): 11 s on 16 vCPUs (AMD EPYC).", "Our DFT code, r²SCAN DFPT Γ-point phonons, permittivity and Born charges with their ground state (24 atoms, 32 k-points, further k-points of its own for the field's response): 80 s on 16 vCPUs (AMD EPYC).", "pydefect, finite-size charge corrections, 13 runs: 2 to 3 s each on 4 vCPUs (AMD EPYC), summing to 32 s.", "Its runs, timed or not, include those on the perfect crystal, and the semilocal search for the defect's structures."]}}